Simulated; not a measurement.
{"material": "amorphous Ti₇₃Ta₁₄Zn₁₃ oxide", "family": "optical oxide films and glasses", "design": {"base": "Ti", "second": "Ta", "second_percent": 14, "third": "Zn", "third_percent": 13, "fourth": null, "fourth_percent": 0}, "nominal_atomic_percent": {"O": 65.99, "Ta": 4.76, "Ti": 24.83, "Zn": 4.42}, "method": "One cell of this glass, which learned potentials quenched from the melt and DFT then relaxed. One cell's values scatter about the glass's. Springs kept the hot anions from pairing. So fast a quench leaves more disorder than a real glass has, and the composition may really crystallise or unmix. VASP then calculated the cells in r²SCAN+rVV10 at one k-point, without spin. A learned potential proposes how the ions follow a strain or a field, and directions in which it slides are pinned. That can leave one cell's modulus a fifth too high. The moduli are Voigt's averages, an upper bound. Neighbours are counted within 1.32 times the cation's usual distance to its three nearest anions, and their means are over the cations. The mean bond length averages each kind of bond's median. The formation energy is from the elements' crystals and molecules, with no correction. The electrons' responses are plain r²SCAN's. The spectrum is of independent electrons on a finer mesh, with the empty bands raised by HSE06's shift. Tauc's line is fitted where α is 30,000 to 200,000 per cm, and no gap is given where it ends well below the cells' lowest transitions. The index is at 633 nm, from ε∞ in a finite field, with that spectrum's dispersion.", "check_against_measurements": {"summary": "Against measurements on dense films and bulk glasses of oxides and oxynitrides, this method's mean error, and its root-mean-square error in a change, were: density 1% low and 5% (45 cases); Young's modulus 18% low and 21% (29 cases); index 1% high and 3% (34 cases); dielectric constant κ 3% low and 37% (76 cases); Tauc gap 13% low and 23% (31 cases, and 1 with no value). Over amorphous materials of all sorts, they were 1% high and 2% for 50 bond lengths, and 1% high and 13% for 53 coordination numbers. No formation energy or thermal conductivity was compared.", "properties": {"density": {"bar": "met", "least_change_taken_as_resolved": "12%"}, "Young's modulus": {"bar": "missed, with an error in a change of 21% (23% among films), against a bar of 11% and 64% for predicting no change", "least_change_taken_as_resolved": "26%"}, "refractive index": {"bar": "missed, with an error in a change of 4.1% among films, against a bar of 3.5% and 19% for predicting no change", "least_change_taken_as_resolved": "7%"}, "dielectric constant κ": {"bar": "missed, with an error in a change of 37% (45% among films), against a bar of 15% and 90% for predicting no change", "least_change_taken_as_resolved": "57%"}, "Tauc gap": {"bar": "missed, with an error in a change of 23%, against a bar of 9% and 39% for predicting no change", "least_change_taken_as_resolved": "26%"}, "mean bond length": {"bar": "missed, with an error in a change of 2.7% among films, against a bar of 2% and 22% for predicting no change", "least_change_taken_as_resolved": "4%"}, "mean coordination number": {"bar": "missed, with an error in a change of 13% (15% among films), against a bar of 10% and 69% for predicting no change", "least_change_taken_as_resolved": "17%"}}}, "atoms_in_the_cell": {"O": 67, "Ta": 6, "Ti": 24, "Zn": 4}, "density_g_per_cm3": 4.821, "youngs_modulus_gpa": 113.72, "mean_coordination": 5.382, "mean_bond_length_angstrom": 1.953, "formation_energy_ev_per_atom": -3.1, "static_dielectric_constant": 26.036, "refractive_index": 2.277, "tauc_gap_ev": 4.171, "bulk_modulus_gpa": 86.459, "shear_modulus_gpa": 44.395, "electronic_dielectric_constant": 4.904, "hse06_gap_between_levels_at_gamma_ev": 4.206, "failures": [], "structure_from_the_learned_potential": {"cubic_cell_side_angstrom": 10.701, "positions_angstrom": {"O": [[1.994, 7.605, 8.454], [7.5, 8.866, 10.313], [3.07, 8.983, 5.762], [8.694, 6.841, 1.093], [1.358, 0.679, 9.372], [1.33, 4.591, 0.102], [10.446, 2.441, 9.82], [0.346, 1.96, 1.717], [10.599, 3.085, 7.067], [10.057, 10.061, 5.044], [6.793, 4.599, 1.912], [10.272, 6.752, 6.902], [1.508, 1.279, 6.699], [8.433, 1.725, 2.703], [1.844, 10.324, 4.024], [9.152, 4.417, 8.769], [7.278, 2.571, 7.945], [10.602, 8.447, 2.125], [7.15, 6.697, 3.537], [3.345, 10.063, 8.093], [5.126, 4.644, 4.606], [3.686, 6.352, 6.702], [4.732, 7.608, 4.254], [10.688, 8.541, 10.312], [5.152, 2.844, 0.378], [9.661, 6.494, 3.725], [4.031, 5.437, 1.504], [1.488, 10.543, 1.234], [0.554, 4.759, 5.548], [2.71, 2.168, 4.314], [3.024, 3.817, 5.978], [5.541, 8.315, 1.984], [3.428, 2.713, 8.51], [1.642, 4.844, 8.004], [2.578, 5.861, 3.868], [6.75, 4.192, 9.85], [9.39, 4.177, 1.186], [8.638, 4.108, 3.668], [10.699, 6.1, 9.303], [4.418, 8.343, 10.187], [7.111, 6.455, 8.511], [0.665, 4.51, 2.884], [5.852, 6.495, 0.134], [0.892, 7.777, 4.727], [6.092, 0.421, 1.527], [5.256, 2.42, 3.146], [5.469, 9.895, 4.204], [8.05, 9.326, 2.422], [3.76, 0.565, 0.019], [8.896, 8.532, 8.079], [8.076, 8.439, 5.249], [5.497, 4.43, 7.402], [2.853, 2.45, 1.828], [3.645, 0.245, 2.737], [3.706, 5.456, 9.414], [2.222, 7.16, 0.421], [7.766, 1.624, 10.689], [9.471, 10.575, 0.594], [5.225, 1.885, 5.89], [9.486, 0.586, 7.688], [5.351, 8.344, 7.82], [5.467, 0.972, 8.764], [0.252, 2.18, 4.191], [0.416, 9.303, 7.203], [8.376, 4.996, 6.428], [7.27, 10.578, 6.563], [2.968, 8.436, 2.311]], "Ta": [[1.312, 2.826, 5.624], [4.159, 7.373, 1.085], [8.946, 9.71, 6.629], [6.201, 7.834, 9.446], [7.335, 4.655, 7.95], [3.622, 4.436, 7.776]], "Ti": [[3.52, 8.373, 7.502], [4.427, 2.941, 4.675], [3.308, 0.869, 9.069], [6.481, 8.514, 3.52], [7.877, 0.483, 1.557], [9.068, 8.544, 0.682], [6.473, 2.294, 9.802], [8.292, 5.743, 2.549], [4.043, 6.073, 4.917], [10.478, 5.063, 7.468], [10.253, 4.246, 10.348], [9.991, 3.204, 2.834], [1.925, 6.009, 9.623], [4.506, 1.343, 1.554], [1.889, 1.199, 2.828], [10.692, 7.923, 8.383], [1.132, 9.369, 5.43], [5.604, 4.667, 0.627], [6.287, 1.239, 7.162], [0.24, 0.894, 0.252], [1.323, 8.706, 1.166], [0.756, 5.93, 4.187], [3.725, 9.384, 3.927], [0.19, 1.538, 8.07]], "Zn": [[2.349, 4.343, 1.781], [7.031, 3.05, 3.141], [8.483, 6.575, 5.424], [9.518, 8.639, 3.742]]}}, "structure_relaxed_by_dft": {"cubic_cell_side_angstrom": 10.711, "positions_angstrom": {"O": [[1.994, 7.615, 8.475], [7.51, 8.879, 10.343], [3.07, 8.976, 5.753], [8.698, 6.837, 1.078], [1.384, 0.698, 9.399], [1.307, 4.612, 0.105], [10.471, 2.445, 9.848], [0.336, 1.96, 1.734], [10.63, 3.099, 7.097], [10.089, 10.14, 5.056], [6.791, 4.598, 1.925], [10.319, 6.759, 6.892], [1.496, 1.272, 6.69], [8.437, 1.713, 2.725], [1.835, 10.351, 4.024], [9.15, 4.419, 8.792], [7.289, 2.571, 7.952], [10.601, 8.459, 2.125], [7.174, 6.733, 3.53], [3.351, 10.063, 8.096], [5.088, 4.661, 4.597], [3.679, 6.355, 6.709], [4.743, 7.626, 4.223], [10.697, 8.538, 10.322], [5.162, 2.839, 0.379], [9.669, 6.468, 3.703], [4.01, 5.42, 1.497], [1.485, 10.549, 1.247], [0.555, 4.758, 5.555], [2.702, 2.201, 4.3], [3.016, 3.785, 6.012], [5.534, 8.353, 1.948], [3.433, 2.711, 8.532], [1.649, 4.875, 8.01], [2.564, 5.91, 3.895], [6.742, 4.186, 9.86], [9.406, 4.175, 1.211], [8.637, 4.103, 3.681], [10.69, 6.109, 9.294], [4.407, 8.322, 10.184], [7.114, 6.451, 8.538], [0.684, 4.496, 2.908], [5.85, 6.497, 0.145], [0.841, 7.809, 4.72], [6.11, 0.44, 1.523], [5.254, 2.426, 3.139], [5.48, 9.902, 4.2], [8.063, 9.334, 2.412], [3.79, 0.532, 0.016], [8.908, 8.538, 8.108], [8.167, 8.438, 5.284], [5.501, 4.45, 7.41], [2.849, 2.427, 1.798], [3.641, 0.248, 2.743], [3.696, 5.456, 9.432], [2.218, 7.161, 0.427], [7.824, 1.652, 0.001], [9.497, 10.577, 0.601], [5.234, 1.924, 5.909], [9.513, 0.589, 7.736], [5.351, 8.337, 7.825], [5.493, 0.972, 8.775], [0.244, 2.164, 4.192], [0.4, 9.298, 7.19], [8.405, 5.004, 6.449], [7.314, 10.616, 6.554], [2.962, 8.444, 2.317]], "Ta": [[1.303, 2.84, 5.626], [4.132, 7.36, 1.078], [8.982, 9.723, 6.631], [6.212, 7.839, 9.464], [7.343, 4.648, 7.968], [3.629, 4.435, 7.788]], "Ti": [[3.523, 8.363, 7.509], [4.42, 2.946, 4.668], [3.33, 0.859, 9.081], [6.479, 8.532, 3.45], [7.894, 0.489, 1.554], [9.076, 8.545, 0.677], [6.492, 2.285, 9.834], [8.296, 5.748, 2.533], [4.044, 6.118, 4.918], [10.484, 5.07, 7.48], [10.248, 4.235, 10.366], [10.0, 3.195, 2.86], [1.91, 6.012, 9.618], [4.504, 1.335, 1.554], [1.872, 1.203, 2.835], [10.68, 7.926, 8.389], [1.134, 9.397, 5.432], [5.602, 4.666, 0.636], [6.301, 1.246, 7.167], [0.248, 0.893, 0.257], [1.321, 8.713, 1.164], [0.746, 5.945, 4.193], [3.734, 9.401, 3.922], [0.211, 1.542, 8.086]], "Zn": [[2.333, 4.315, 1.765], [7.041, 3.041, 3.156], [8.492, 6.556, 5.395], [9.547, 8.696, 3.749]]}}, "run_times": ["melt and quench on the learned potential PET-MAD-S 1.6 (with VASP's single points, to correct its pressure), 6 runs (97 to 101 atoms): 7,579 to 8,057 s each on 4 vCPUs (AMD EPYC).", "r²SCAN+rVV10 relaxation in VASP, 6 runs (97 to 101 atoms): 497 to 3,652 s each on 16 vCPUs (AMD EPYC, Intel Xeon).", "r²SCAN response to a field in VASP, 4 runs (97 to 101 atoms): 1,186 to 1,899 s each on 16 vCPUs (AMD EPYC, Intel Xeon).", "r²SCAN+rVV10 force constants in VASP, 4 runs (97 to 101 atoms): 1,272 to 3,764 s each on 16 vCPUs (AMD EPYC).", "r²SCAN+rVV10 elastic constants in VASP, 6 runs (97 to 101 atoms): 2,210 to 6,955 s each on 16 vCPUs (AMD EPYC).", "HSE06 levels in VASP, 4 runs (97 to 101 atoms): 186 to 1,175 s each on 16 vCPUs (AMD EPYC, Intel Xeon).", "r²SCAN optical spectrum in VASP, 4 runs (97 to 101 atoms): 517 to 1,228 s each on 16 vCPUs (AMD EPYC, Intel Xeon)."]}